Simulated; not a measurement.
{"formula": "CuAl5Te8", "space_group": "C2", "property": "second-order optical susceptibility", "method": {"name": "r²SCAN perturbation theory to third order, for the electrons at low frequency with the ions held, on the structure from r²SCAN+rVV10", "program": "The DFT code, with our own scripts for the figures over directions", "known_error": "In our tests on CdTe, ZnGeP₂, GaAs and ZnO, whose gaps in r²SCAN are under 1.5 eV, the largest entries were 1.2, 1.2, 1.35 and 3.2 times those measured with infrared light (ZnO's by Zu et al., arXiv:2304.14532), and a smaller entry was far rougher."}, "notes": ["The response has local fields but no excitons, and keeps r²SCAN's own gap, which is about 1.2 eV on its k-mesh, though a mesh can miss the band edges.", "d is half of χ⁽²⁾, in Voigt's notation with x, y and z along a, b and c. Symmetry, and Kleinman's at low frequency, gives the entries that aren't listed, and all change sign in the inverted crystal.", "A powder's d is Kurtz and Perry's root mean square over orientations, which ignores phase matching. The largest d is a size, without its sign.", "Copper's filled 3d levels lie too high in r²SCAN, which often makes the gap far too narrow, so the electrons' response may be several times too large.", "The values leave out spin–orbit coupling.", "The remaining notes are on the crystal's structure and ground state.", "r²SCAN+rVV10 puts Cu's and Ag's filled d levels too high, so such a compound's gap is typically 0.6 to 1.1 eV too narrow, and can close.", "With spin–orbit coupling a gap in r²SCAN+rVV10 is usually too narrow, so it needn't be nearer the real one than the gap without."], "structure": {"cell": {"a": 8.445, "b": 11.824, "c": 8.45, "beta": 89.91}, "sites": [["Cu", "2a", 0, 0, 0], ["Al", "2a", 0, 0.488, 0], ["Al", "2b", 0, 0.0107, 0.5], ["Al", "2b", 0, 0.499, 0.5], ["Al", "4c", 0.237, 0.2493, 0.7545], ["Te", "4c", 0.009, 0.6318, 0.7524], ["Te", "4c", 0.0194, 0.1299, 0.2441], ["Te", "4c", 0.243, 0.8686, 0.9879], ["Te", "4c", 0.2466, 0.8678, 0.5146]], "relaxed_in": "r²SCAN+rVV10", "starting_structure": "a guess, made by putting other elements into another crystal's structure, and relaxing or resizing it with learned potentials"}, "values": {"powder_d_pm_per_V": 31.6, "largest_d_with_pump_and_harmonic_polarised_alike_pm_per_V": 46.1, "light_polarised_for_that_d": "at θ = 90° from z and φ = 143° from x", "d_pm_per_V": {"d16": -38.5, "d23": 35.7, "d22": -8.2, "d14": 0.77}, "refractive_indices_for_light_polarised": {"at θ = 11° from z and φ = 0° from x": 2.771, "at θ = 79° from z and φ = 180° from x": 2.783, "along b": 2.787}, "miller_ratio_pm_per_V": 0.104}, "ground_state": {"method": "r²SCAN+rVV10", "program": "dft", "energy_above_hull_meV_per_atom": 0, "magnetic_order": "none"}, "notes_on_the_results": {"notes": ["Miller's ratio is the powder's d over the cube of the mean linear susceptibility. The run bounds its own numerical error at 0.13 pm/V in an entry of d."]}, "run_times": {"this_property": ["r²SCAN DFPT Raman tensors and χ⁽²⁾ with their ground state (14 atoms, 48 k-points, 294-point k-mesh for the density and further k-points of its own for the field's response): 28 min on 16 vCPUs (Intel Xeon)."]}}